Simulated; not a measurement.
{"formula": "Sr2Rh3O8", "space_group": "C2/m", "property": "magnetic ground state among collinear orders", "method": {"name": "r²SCAN", "program": "dft", "known_error": "On insulators without a U in our tests, it told rightly whether a magnet has a net moment or is an antiferromagnet in 124 of 135, missed measured ordered moments by 0.4 μB on average, and gave an order to 9 of 22 that really have none. Its competing phases and elements may have used one too. Put on one zero, their energies agreed within 0.13 meV per atom in nine of ten, but about one magnetic run in fifty ended in another state."}, "notes": ["The moments are spins alone, and a site's is that within a sphere whose radius is about 0.4 of its atom's shortest bond. That holds only a third to three quarters of a 4d or 5d ion's spin.", "A label such as Rh1 counts that element's sites, in the structure's order."], "caution": "Some of these results are doubtful; see the notes after them.", "structure": {"cell": {"a": 11.484, "b": 6.22, "c": 5.296, "beta": 110.14}, "sites": [["Sr", "4i", 0.2772, 0, 0.8293], ["Rh", "2a", 0, 0, 0], ["Rh", "4h", 0, 0.2552, 0.5], ["O", "4i", 0.0943, 0, 0.4068], ["O", "4i", 0.3995, 0, 0.5359], ["O", "8j", 0.0971, 0.2199, 0.8878]], "relaxed_in": "r²SCAN", "starting_structure": "a calculated one from the Alexandria database"}, "values": {"magnetic_order": "antiferromagnetic", "kind_of_order_is_decided_in_this_method": true, "net_moment_μB_per_formula_unit": 0.0, "site_moments_μB": {"Rh1": [0.38, -0.38], "Rh2": [0.47, -0.47], "O2": [0.2, -0.2], "O3": [0.15, -0.15, 0.06, -0.06]}, "list_of_orders": [{"order": "the ground state's order (spins opposed in half of the Rh1–Rh2 pairs at 3.08 Å, all of the Rh2–Rh2 pairs at 3.17 Å, none of the Rh1–Rh2 pairs at 5.66 Å and half of the Rh2–Rh2 pairs at 5.75 Å)", "energy_meV_per_magnetic_atom": -12.7}, {"order": "spins opposed in half of the Rh1–Rh2 pairs at 3.08 Å, all of the Rh2–Rh2 pairs at 3.17 Å, all of the Rh1–Rh2 pairs at 5.66 Å and half of the Rh2–Rh2 pairs at 5.75 Å", "energy_meV_per_magnetic_atom": -12.4}, {"order": "spins opposed in half of the Rh1–Rh2 pairs at 3.08 Å, none of the Rh2–Rh2 pairs at 3.17 Å, half of the Rh1–Rh2 pairs at 5.66 Å and all of the Rh2–Rh2 pairs at 5.75 Å", "energy_meV_per_magnetic_atom": -10.7}, {"order": "parallel spins", "energy_meV_per_magnetic_atom": 0}]}, "ground_state": {"method": "r²SCAN", "program": "dft", "energy_above_hull_meV_per_atom": 0}, "notes_on_the_results": {"notes": ["By their coarse meshes of k-points, the list's energies can be several meV off.", "Spins are parallel out to 3.05 Å, and opposed in half of the Rh1–Rh2 pairs at 3.09 Å and in all of the Rh2–Rh2 pairs at 3.17 Å. The spins form (1 1 −1) layers 1.0 to 2.0 Å apart, three up and three down.", "This is the lowest state found from 14 collinear starts. The list's distances and energies, per Rh, are from rougher runs with fewer k-points, on the structure to which parallel spins first relaxed. With the two compared states relaxed and with the full k-points, this state lies 17.0 meV per Rh below parallel spins. The list leaves out further states, from −10.7 up. In the list, the state at 0 is a metal.", "Parallel spins gain 5.4 meV per Rh by a distortion that changes the crystal's symmetry, to which an opposed order led, and the comparison allows for that.", "In its magnetic order, a distortion strains the crystal by up to 0.7% and shifts atoms by up to 0.05 Å, which is averaged out in the structure that is given. Before that averaging, Rh2 has 6 O at 1.93 to 2.08 Å.", "Without a U, the gap in r²SCAN of a compound with moments on an open d shell can be several times too narrow.", "The ground state leaves out spin–orbit coupling, which is strong on Rh, and can change or remove the moments, and with them the order and any gap."]}}